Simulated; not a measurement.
{"formula": "Ca3Ga3TaSi2O14", "space_group": "P321", "property": "the electronic and static permittivities, Born charges and optical vibrations at Γ", "method": {"name": "the dielectric response, starting from the crystal as relaxed in r²SCAN0", "program": "our DFT code", "run_in": "r²SCAN0", "by_quantity": ["birefringence: r²SCAN0, of the electrons alone, at long wavelengths; in size", "refractive index: r²SCAN0, of the electrons alone, at long wavelengths"], "in_general": "Perturbation theory gives the electronic permittivity and, except in most magnets, the Born charges. Where it can't take the ground state's functional, another stands in. Harmonic vibrations give the ions' part. Against measurements, r²SCAN's electronic permittivity was typically 5% off (HSE06's 2%), at worst 31% high or 66% low, and the top frequency 3%. Across 120 crystals, r²SCAN's static permittivity was typically 4% off below 20, and 21% above. Our DFT code gives the electrons' response and force constants. A repeat uses VASP. Our own scripts take slopes where runs give only forces or Berry phases, impose symmetry and sum rules, find the modes, and apply Gonze and Lee's formulas.", "caveats": ["Our DFT code calculated the response to a field and the vibrations at Γ by perturbation theory in r²SCAN0, for the relaxed crystal. The force constants come from a coarser k-mesh than usual, and are corrected by the change that r²SCAN shows between the two. The field's k-mesh was a little too coarse. So the response is corrected by two thirds of the change that r²SCAN shows from that mesh to a converged one, since HSE06's electronic permittivity changed by about that share in our tests."]}, "structure": {"cell": {"a": 8.069, "c": 4.957}, "sites": [["Ca", "3e", 0.4236, 0, 0], ["Ga", "3f", 0.7448, 0, 0.5], ["Ta", "1a", 0, 0, 0], ["Si", "2d", "1/3", "2/3", 0.5514], ["O", "2d", "1/3", "2/3", 0.2312], ["O", "6g", 0.0849, 0.2245, 0.2364], ["O", "6g", 0.1557, 0.6793, 0.6885]], "relaxed_in": "r²SCAN0", "starting_structure": "a measured one from the Crystallography Open Database"}, "values": {"electronic_permittivity": 3.03, "static_permittivity": 21.4, "refractive_index": 1.741, "birefringence": 0.054, "lowest_optical_vibration_at_Γ_in_cm⁻¹": 50, "highest_vibration_at_Γ_without_the_longitudinal_shift_in_cm⁻¹": 1027, "highest_vibration_at_Γ_with_the_longitudinal_shift_in_cm⁻¹": 1071}, "notes_on_the_results": {"notes": ["Our DFT code calculated the response to a field and the vibrations at Γ by perturbation theory in r²SCAN0, for the relaxed crystal. The force constants come from a coarser k-mesh than usual, and are corrected by the change that r²SCAN shows between the two. The field's k-mesh was a little too coarse. So the response is corrected by two thirds of the change that r²SCAN shows from that mesh to a converged one, since HSE06's electronic permittivity changed by about that share in our tests. Uncorrected, its mean is 3.01.", "Electronic permittivity ε∞, with the ions held: 2.97 in the plane of a and b and 3.16 along c, with a mean of 3.03. Well below the gap and above the vibrations, the mean gives a refractive index of 1.741, and the birefringence is 0.054, with the higher index for a field along c.", "Born charges in e, as means over directions, with their range over an element's sites: Ca +2.45, Ga +2.96, Ta +5.77, Si +3.12, O −2.17 to −1.81.", "Static permittivity, with the ions free and the cell held: 19.2 in the plane of a and b and 25.8 along c, with a mean of 21.4. Of the 18.3 that the ions add to the mean, 6.81 comes from the vibration at 74 cm⁻¹ (kinetic energy 76% Ca and 16% O) and 4.83 from that at 50 cm⁻¹ (76% O and 17% Ca). The polar vibrations' mean frequency, weighted by what each adds and taken over inverse squares, is 74 cm⁻¹.", "Optical vibrations at Γ, without the longitudinal shift, run from 50 to 1027 cm⁻¹, and number 66. The lowest one's kinetic energy is 76% O and 17% Ca, and the highest one's 58% O and 42% Si. With the field that a long polar wave brings, the highest frequency in any direction is 1071 cm⁻¹."]}, "run_times": {"this_calculation": ["Our DFT code, r²SCAN0 DFPT Γ-point phonons with their ground state (23 atoms, 16 k-points): 18 min on 16 vCPUs (AMD EPYC).", "Our DFT code, r²SCAN DFPT Γ-point phonons with their ground state, 2 runs (23 atoms): 2.0 min (16 k-points) and 3.2 min (36 k-points) on 16 vCPUs (AMD EPYC).", "Our DFT code, r²SCAN0 single point (23 atoms, 9 k-points): 24 s on 16 vCPUs (AMD EPYC).", "Our DFT code, r²SCAN0 DFPT permittivity and Born charges with their ground state (23 atoms, 9 k-points): 1.9 min on 16 vCPUs (AMD EPYC).", "Our DFT code, r²SCAN DFPT permittivity and Born charges with their ground state (23 atoms, 9 k-points): 93 s on 4 vCPUs (Intel Xeon).", "Our DFT code, r²SCAN DFPT permittivity and Born charges with their ground state (23 atoms, 36 k-points, 6×6×6 k-mesh for the field's response in a reduced basis): 2.0 min on 16 vCPUs (AMD EPYC).", "Together these used 7.5 vCPU-hours."]}}